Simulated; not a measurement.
{"title": "Hydrogen abstraction by a radical, on α-cristobalite SiO₂(101) with 4.9 single silanols per nm²: first SiH(NMe₂)₃ binds at O–H and loses NMe₂ as HNMe₂; and in this step the radical NH₂ takes a hydrogen from the grafted group's NMe₂", "sort": "hydrogen abstraction by a radical", "process": "Steps of this sort occur in a plasma's half-cycle of atomic layer deposition. These molecules and this surface are one of many combinations that were calculated for comparison, and need not be a working process.", "equation": "O–SiH(NMe₂)₂* + NH₂ → O–SiH(NMe₂)(NMeCH₂)* + NH₃", "notation": "A star marks what is bound to the surface. The atoms before a grafted atom count the surface's hydrogens that its ligands have taken, and it may be bonded to more. NMe₂ is dimethylamido.", "surface": "α-cristobalite SiO₂(101) with 4.9 single silanols per nm², carrying the product of O–H* + SiH(NMe₂)₃ → O–SiH(NMe₂)₂* + HNMe₂. Its Si atom is bonded to one O of the face's own", "molecules": ["SiH(NMe₂)₃, tris(dimethylamino)silane (3DMAS)", "NH₂, amino radical"], "series": [{"series": "on several surfaces: first SiH(NMe₂)₃ binds at X–H and loses NMe₂ as HNMe₂; and in this step the radical NH₂ takes a hydrogen from the grafted group's NMe₂", "what_changes": "the surface", "here": "α-cristobalite SiO₂(101) with 4.9 single silanols per nm²"}, {"series": "on α-cristobalite SiO₂(101) with 4.9 single silanols per nm²: first a precursor of Si binds at O–H and loses NMe₂ as HNMe₂; and in this step the radical NH₂ takes a hydrogen from the grafted group's NMe₂", "what_changes": "the rest of the precursor", "here": "SiH(NMe₂)₃"}, {"series": "on α-cristobalite SiO₂(101) with 4.9 single silanols per nm²: first SiH(NMe₂)₃ binds at O–H and loses NMe₂ as HNMe₂; and in this step the radical R takes a hydrogen from the grafted group's NMe₂", "what_changes": "the radical R", "here": "NH₂"}], "method": {"slab": "The slab was cut from the bulk crystal, with two sheets of tetrahedra. Its lowest layers are held at the bulk's places, and their cut bonds are capped with H. Its top was annealed with the learned potential PET-MAD-S 1.6, and r²SCAN+rVV10 then chose among several forms. The cell has r²SCAN+rVV10's own lattice constants. For this record DFT relaxed all but the 40 held atoms of the slab's 131 (Si₃₃C₄H₂₈N₂O₆₄), in a periodic cell of 12.86 by 12.86 Å at 99° (1.63 nm²) that is 27.5 Å high. Any DFT that went into making the slab beforehand, as for its lattice constants, was done in our DFT code, another plane-wave PAW code.", "dft": "Plane-wave PAW DFT in VASP 6.6.1, with a cutoff of 500 eV, the Γ point alone, Gaussian smearing of 0.01 eV and a dipole correction. Each gas is one molecule in a box, at the same cutoff. The PAW datasets are VASP's C_GW_new, H_GW, N_GW_new, O_GW_new and Si, whose projectors are applied in real space on slabs. Structures were converged on r²SCAN+rVV10's own forces, to 0.03 eV/Å unless a doubt says otherwise, by our optimiser, in which a learned potential only chooses the next point. Each energy is then a single point from a fresh start, with its total moment held at a whole number. Where a closed shell on a slab had orbitals that polarise easily, or a narrow gap, a start with opposed moments was tried too, and a triplet if that won, if the gap was narrow or, in r²SCAN+rVV10, if one atom had filled and empty levels close together. A molecule with a small gap was tried at other total moments. Other methods began from r²SCAN+rVV10's moments, and on a slab kept an open shell's total. The lowest state is given, and that search can miss a lower one. The values in HSE06-D3(BJ), rev-vdW-DF2 and RPBE are such single points on r²SCAN+rVV10's structures, and not those methods' own minima or saddles. RPBE has no dispersion term, so can put a state that dispersion binds, as it does a large adsorbed molecule, far too high. Short launches in RPBE start each run, seed its spins, and print the charges of r²SCAN+rVV10's orbitals, which they then hold still. Their energies and forces, of which VASP can warn, aren't used.", "search": "The radical was set down by rule at the 2 most open sites, and the path was sought in DFT from there, with no wider search. Each saddle has a negative curvature in DFT, and was followed down on both sides. Another path, or another reaction altogether, may exist.", "clusters": "A value “on a cluster” is the slab's in HSE06-D3(BJ), plus the named method's less HSE06-D3(BJ)'s on CH7N2, which is cut from each structure around the reacting atoms, with H on its 2 cut bonds. A gas is its own cluster. Those runs are PySCF's, all-electron and scalar-relativistic (X2C), with density fitting and no counterpoise correction. The functionals are in x2c-TZVPPall with added diffuse functions, and the VV10 and rVV10 terms are evaluated on densities that were converged without them. CCSD(T) is on restricted Hartree–Fock orbitals in x2c-TZVPPall, with a frozen core, and without the empty natural orbitals that MP2 and HSE06 hardly fill. MP2 adds those orbitals and the step to x2c-QZVPPall with diffuse functions, without extrapolating. Whatever the cluster leaves out, such as most of a molecule's binding by dispersion, stays the hybrid's. As a test of the cut, the change from r²SCAN+rVV10 to HSE06-D3(BJ) in the barrier differs by 0.03 eV between cluster and slab, or 17% of that value. In six other cases, ωB97M-V's values on a cluster lay a mean 0.07 eV (6%) from its values on the whole slab in our DFT code, mostly binding more, and 0.19 eV (25%) for one adsorption.", "zero_point_terms": "They are harmonic, from the vibrations of 8 atoms at and around the reacting bonds, with all the others held. Each is for r²SCAN+rVV10's own states, and needn't suit a method whose value is between others. DFT's are from central differences of 0.03 Å, which soften the turning of an X–H, so that a free H₂'s or HF's reads up to about 200i cm⁻¹. "}, "known_errors": ["This sort of step hasn't been checked against measurements. Where 17 of our saddles' energies from the gas were set against experiments, mostly for small molecules on silicon and metals, r²SCAN+rVV10 was off by 0.38 eV on average (70% of their mean size), and too low in 16. On the same structures the error was 0.30 eV (55%) in rev-vdW-DF2, 0.28 eV (51%) in RPBE. These checks, and any counts of repeated searches, are from calculations in our DFT code, another code. On our DFT code's structures for 81 cases, VASP's barriers and energies differed from that code's by a mean 0.016 eV in r²SCAN+rVV10 (1.4% of their mean size), by 0.009 eV or less in HSE06-D3(BJ) and RPBE (under 1%), and by 0.031 eV in rev-vdW-DF2 (3%). In the 38 quickest of 64 cases that were repeated whole, r²SCAN+rVV10's values differed by a median 0.013 eV (1%). But three of those searches ended with another path or site, and had values up to fourfold, or 1.5 eV, apart.", "In our DFT code, a finer k-mesh moved barriers and reaction energies by under 0.01 eV on average (under 1%), and by 0.17 eV at most.", "Energies are electronic ones, extrapolated to no smearing, with no zero-point, thermal or entropy terms and no spin–orbit coupling. They hold for this slab and coverage, and the slab's size wasn't varied for this case."], "doubts": ["Some of these results are doubtful; see the notes after them."], "reacting_bonds": {"site_and_mechanism": "from a CH₃ bonded to one N", "bonds_to_form": ["N132–H127"], "bonds_to_break": ["C123–H127"]}, "outcome": "One saddle was found on the path.", "values": [{"quantity": "barrier", "definition": "The energy of the saddle less that of the path's start.", "eV": {"r²SCAN+rVV10": 0.16, "CCSD(T) on a cluster": 0.51, "HSE06-D3(BJ)": 0.24, "rev-vdW-DF2": 0.02, "RPBE": 0.01, "ωB97M-V on a cluster": 0.44}, "agreement": "The slab's 3 methods with dispersion span 0.22 eV, or 138% of r²SCAN+rVV10's value.", "zero_point_term_to_add_eV": {"r²SCAN+rVV10": -0.08}}, {"quantity": "saddle's energy from the gas", "definition": "The energy of the saddle less that of the reactants apart. It's negative where the saddle lies below the gas's level.", "eV": {"r²SCAN+rVV10": -0.08, "CCSD(T) on a cluster": 0.29, "HSE06-D3(BJ)": 0.01, "rev-vdW-DF2": -0.25, "RPBE": -0.02, "ωB97M-V on a cluster": 0.22}, "agreement": "The slab's 3 methods with dispersion lie on both sides of zero, and span 0.26 eV. CCSD(T) on a cluster has the opposite sign to r²SCAN+rVV10. ωB97M-V on a cluster has the opposite sign to r²SCAN+rVV10.", "zero_point_term_to_add_eV": {"r²SCAN+rVV10": -0.01}}, {"quantity": "reverse barrier", "definition": "The energy of the saddle less that of the path's end.", "eV": {"r²SCAN+rVV10": 0.78, "CCSD(T) on a cluster": 1.06, "HSE06-D3(BJ)": 0.87, "rev-vdW-DF2": 0.7, "RPBE": 0.73, "ωB97M-V on a cluster": 1.06}, "agreement": "The slab's 3 methods with dispersion span 0.17 eV, or 22% of r²SCAN+rVV10's value.", "zero_point_term_to_add_eV": {"r²SCAN+rVV10": -0.1}}, {"quantity": "largest rise", "definition": "Each method's own largest rise from one state to a later one, between the reactants and the products, among the states that it calculated. In r²SCAN+rVV10 it's from the path's end to the products apart.", "eV": {"r²SCAN+rVV10": 0.17, "CCSD(T) on a cluster": 0.51, "HSE06-D3(BJ)": 0.24, "rev-vdW-DF2": 0.17, "RPBE": 0.01, "ωB97M-V on a cluster": 0.44}, "agreement": "The slab's 3 methods with dispersion span 0.07 eV, or 41% of r²SCAN+rVV10's value.", "zero_point_term_to_add_eV": {"r²SCAN+rVV10": -0.06}}, {"quantity": "adsorption energy", "definition": "The energy of the path's start less that of the reactants apart. It's negative where the gas binds, before it reacts. That state is only where the aimed path led, and no other place was searched.", "eV": {"r²SCAN+rVV10": -0.24, "CCSD(T) on a cluster": -0.22, "HSE06-D3(BJ)": -0.23, "rev-vdW-DF2": -0.27, "RPBE": -0.04, "ωB97M-V on a cluster": -0.22}, "agreement": "The slab's 3 methods with dispersion agree on the sign, and span 0.04 eV, or 17% of r²SCAN+rVV10's value. RPBE, without dispersion, has the same sign as r²SCAN+rVV10.", "zero_point_term_to_add_eV": {"r²SCAN+rVV10": 0.08}}, {"quantity": "reaction energy", "definition": "The energy of the products apart less that of the reactants apart. It's negative where the step releases energy. The surface after was relaxed from this path's end, and may not be in its lowest form.", "eV": {"r²SCAN+rVV10": -0.69, "CCSD(T) on a cluster": -0.63, "HSE06-D3(BJ)": -0.7, "rev-vdW-DF2": -0.78, "RPBE": -0.75, "ωB97M-V on a cluster": -0.69}, "agreement": "The slab's 3 methods with dispersion agree on the sign, and span 0.09 eV, or 13% of r²SCAN+rVV10's value. RPBE, without dispersion, has the same sign as r²SCAN+rVV10.", "zero_point_term_to_add_eV": {"r²SCAN+rVV10": 0.03}}, {"quantity": "reaction energy before anything leaves", "definition": "The energy of the path's end less that of the reactants apart.", "eV": {"r²SCAN+rVV10": -0.86, "CCSD(T) on a cluster": -0.77, "HSE06-D3(BJ)": -0.87, "rev-vdW-DF2": -0.95, "RPBE": -0.75, "ωB97M-V on a cluster": -0.84}, "agreement": "The slab's 3 methods with dispersion agree on the sign, and span 0.09 eV, or 10% of r²SCAN+rVV10's value. RPBE, without dispersion, has the same sign as r²SCAN+rVV10.", "zero_point_term_to_add_eV": {"r²SCAN+rVV10": 0.09}}, {"quantity": "desorption energy of what leaves", "definition": "The energy of the products apart less that of the path's end. It includes the surface's relaxation afterwards, and no barrier to it was searched for.", "eV": {"r²SCAN+rVV10": 0.17, "CCSD(T) on a cluster": 0.14, "HSE06-D3(BJ)": 0.17, "rev-vdW-DF2": 0.17, "RPBE": 0.0, "ωB97M-V on a cluster": 0.15}, "agreement": "The slab's 3 methods with dispersion agree on the sign, and span 0.00 eV, or 0% of r²SCAN+rVV10's value.", "zero_point_term_to_add_eV": {"r²SCAN+rVV10": -0.06}}], "rate_constants": {"about": "log₁₀ of rates in s⁻¹ over one saddle at one site, by harmonic transition-state theory. Each takes its method's energies, and r²SCAN+rVV10's quantum vibrations of the atoms that the zero-point terms cover, with those under 50 cm⁻¹ raised to that. The spread is that of the methods with dispersion. It isn't the whole error, since tunnelling, other paths, anharmonic motion and the other atoms' entropy are left out. None is given where a barrier is too low for the theory, or from a molecule that the method binds by under 3kT. They haven't been checked against measurements, and aren't rates of growth or etching.", "tables": [{"of": "From the gas over the saddle. It's for a free site and an ideal gas at 1 Torr, and holds while adsorbed molecules mostly desorb again. None is given where they would mostly fill the site.", "rates": [{"celsius": 100, "log10_per_second": {"r²SCAN+rVV10": 4.3, "CCSD(T) on a cluster": -0.8, "HSE06-D3(BJ)": 3.1, "rev-vdW-DF2": null, "RPBE": 3.5, "ωB97M-V on a cluster": 0.2}}, {"celsius": 200, "log10_per_second": {"r²SCAN+rVV10": 4.0, "CCSD(T) on a cluster": 0.1, "HSE06-D3(BJ)": 3.1, "rev-vdW-DF2": null, "RPBE": 3.4, "ωB97M-V on a cluster": 0.8}}, {"celsius": 300, "log10_per_second": {"r²SCAN+rVV10": 3.9, "CCSD(T) on a cluster": 0.6, "HSE06-D3(BJ)": 3.1, "rev-vdW-DF2": null, "RPBE": 3.4, "ωB97M-V on a cluster": 1.2}}, {"celsius": 400, "log10_per_second": {"r²SCAN+rVV10": 3.8, "CCSD(T) on a cluster": 1.0, "HSE06-D3(BJ)": 3.1, "rev-vdW-DF2": null, "RPBE": 3.4, "ωB97M-V on a cluster": 1.6}}]}, {"of": "From the path's start over the saddle. The molecule can desorb instead, so this doesn't rank gases by how readily they react.", "rates": [{"celsius": 100, "log10_per_second": {"r²SCAN+rVV10": 11.5, "CCSD(T) on a cluster": 6.8, "HSE06-D3(BJ)": 10.5, "rev-vdW-DF2": null, "RPBE": null, "ωB97M-V on a cluster": 7.7}}, {"celsius": 200, "log10_per_second": {"r²SCAN+rVV10": 11.7, "CCSD(T) on a cluster": 8.0, "HSE06-D3(BJ)": 10.9, "rev-vdW-DF2": null, "RPBE": null, "ωB97M-V on a cluster": 8.7}}, {"celsius": 300, "log10_per_second": {"r²SCAN+rVV10": 11.9, "CCSD(T) on a cluster": null, "HSE06-D3(BJ)": 11.2, "rev-vdW-DF2": null, "RPBE": null, "ωB97M-V on a cluster": 9.4}}]}, {"of": "Backwards from the path's end over the saddle. The molecule can desorb instead, so this doesn't rank gases by how readily they react.", "rates": [{"celsius": 100, "log10_per_second": {"r²SCAN+rVV10": 2.6, "CCSD(T) on a cluster": null, "HSE06-D3(BJ)": 1.4, "rev-vdW-DF2": 3.7, "RPBE": null, "ωB97M-V on a cluster": null}}]}]}, "notes": ["A separate search over sites and conformers found no product of this equation alone that lies more than 0.05 eV below this path's.", "HSE06-D3(BJ)'s exact exchange is on VASP's coarser grid (PRECFOCK = Fast). "], "states": {"about": "All of these are r²SCAN+rVV10's, unless a key names another method. An atom's number is its place in the cell, and a bonded neighbour is any atom within about 1.3 times the sum of the covalent radii, which at a saddle can be a mere contact. Energies count from the surface before the step, with any arriving gas far away. An imaginary wavenumber is from DFT's curvature along a direction that the optimiser's model gave, so its size is roughly a lower limit. Stiff vibrations are the harmonic ones above 1300 cm⁻¹, of the atoms around the reacting bonds alone. An atom's moment is that within its Voronoi cell. A slab's gap and edges are those of the whole thin slab at its k-points, surface states and underside included, so they aren't the material's own. Where a molecule has no bound empty level, its LUMO is a state of its box. The dipole is the whole cell's, and is positive where its positive end is on top. Bader's charges are from VASP's smooth valence density, in basins that critic2 found, and in tests lay up to 0.23 e from those of our DFT code (about 6% of Si's, and 10% of H's). ", "in_order": [{"state": "the surface before the step", "is": "a minimum", "lengths_Å": {"C123–H127": 1.1}, "stiff_vibrations_per_cm": [1447, 1468, 1504, 2958, 3007, 3084], "bonded_neighbours_Å": {"C123": "H126 1.09, H128 1.10, H127 1.10, N124 1.45", "H127": "C123 1.10"}, "bader_charges_e": {"C123": 0.52, "H127": -0.07}, "gap_eV": {"r²SCAN+rVV10": 4.43, "HSE06-D3(BJ)": 5.27}, "band_edges_from_the_vacuum_eV": {"r²SCAN+rVV10": {"highest_filled": -5.45, "lowest_empty": -1.02}, "HSE06-D3(BJ)": {"highest_filled": -6.13, "lowest_empty": -0.86}}, "dipole_e_Å": 0.43}, {"state": "the arriving gas", "is": "a molecule of NH₂", "stiff_vibrations_per_cm": [1527, 3339, 3430], "bonded_neighbours_Å": {"N132": "H133 1.03, H134 1.03"}, "bader_charges_e": {"N132": -0.76}, "moments_muB": {"molecule": 1.0, "N132": 0.86}, "homo_lumo_gap_eV": {"r²SCAN+rVV10": 3.94, "HSE06-D3(BJ)": 5.16}}, {"state": "the path's start", "is": "a minimum", "energy_eV": -0.24, "lengths_Å": {"N132–H127": 2.8, "C123–H127": 1.1}, "bonded_neighbours_Å": {"C123": "H126 1.09, H128 1.10, H127 1.10, N124 1.45", "H127": "C123 1.10", "N132": "H133 1.03, H134 1.03"}, "bader_charges_e": {"C123": 0.37, "H127": 0.02, "N132": -0.88, "sum over the atoms from the gas": -0.03}, "moments_muB": {"cell": 1.0, "N132": 0.81}, "gap_eV": {"r²SCAN+rVV10": 1.96, "HSE06-D3(BJ)": 2.99}, "dipole_e_Å": 0.25}, {"state": "the saddle", "is": "a saddle", "energy_eV": -0.08, "lengths_Å": {"N132–H127": 1.48, "C123–H127": 1.21}, "angles_deg": {"C123–H127–N132": 178}, "imaginary_wavenumber_per_cm": 457, "bonded_neighbours_Å": {"C123": "H126 1.09, H128 1.10, H127 1.21, N124 1.42", "H127": "C123 1.21", "N132": "H134 1.03, H133 1.03"}, "bader_charges_e": {"C123": 0.41, "H127": 0.18, "N132": -0.99}, "moments_muB": {"cell": 1.0, "N132": 0.52, "C123": 0.16, "N124": 0.11}, "gap_eV": {"r²SCAN+rVV10": 1.82, "HSE06-D3(BJ)": 2.76}, "dipole_e_Å": 0.36}, {"state": "the path's end", "is": "a minimum", "energy_eV": -0.86, "lengths_Å": {"N132–H127": 1.02, "C123–H127": 2.42}, "bonded_neighbours_Å": {"C123": "H126 1.08, H128 1.08, N124 1.39", "H127": "N132 1.02", "N132": "H134 1.01, H133 1.01, H127 1.02"}, "bader_charges_e": {"C123": 0.38, "H127": 0.42, "N132": -1.27}, "moments_muB": {"cell": 1.0, "C123": 0.54, "N124": 0.19}, "gap_eV": {"r²SCAN+rVV10": 2.23, "HSE06-D3(BJ)": 2.95}, "dipole_e_Å": 0.42}, {"state": "the surface after the step", "is": "a minimum", "stiff_vibrations_per_cm": [1469, 3139, 3261], "bonded_neighbours_Å": {"C123": "H128 1.08, H126 1.08, N124 1.39"}, "bader_charges_e": {"C123": 0.37}, "moments_muB": {"cell": 1.0, "C123": 0.58, "N124": 0.17}, "gap_eV": {"r²SCAN+rVV10": 2.34, "HSE06-D3(BJ)": 3.04}, "band_edges_from_the_vacuum_eV": {"r²SCAN+rVV10": {"highest_filled": -3.66, "lowest_empty": -1.32}, "HSE06-D3(BJ)": {"highest_filled": -4.19, "lowest_empty": -1.15}}, "dipole_e_Å": 0.22}, {"state": "the leaving gas", "is": "a molecule of NH₃", "lengths_Å": {"N132–H127": 1.01}, "stiff_vibrations_per_cm": [1662, 1665, 3449, 3570, 3574], "bonded_neighbours_Å": {"H127": "N132 1.01", "N132": "H134 1.01, H127 1.01, H133 1.01"}, "bader_charges_e": {"H127": 0.41, "N132": -1.23}, "homo_lumo_gap_eV": {"r²SCAN+rVV10": 6.21, "HSE06-D3(BJ)": 6.75}}]}, "structures": {"about": "Positions in Å of the reacting groups and the atoms that hold them, with the vacuum along +z. The slab is periodic in its plane, so two bonded atoms may be printed a cell apart. The minima and saddles are r²SCAN+rVV10's.", "the path's start": "C123 4.66 13.59 17.73; N124 4.50 13.31 16.32; H126 4.89 12.67 18.28; H127 3.75 14.02 18.16; H128 5.49 14.29 17.89; N132 1.44 15.23 17.15; H133 1.55 16.23 17.36; H134 1.11 15.22 16.17", "the saddle": "C123 4.95 13.59 17.66; N124 4.56 13.29 16.32; H126 5.44 12.74 18.15; H127 3.97 13.86 18.31; H128 5.59 14.48 17.71; N132 2.77 14.24 19.09; H133 3.10 13.89 20.00; H134 2.97 15.25 19.15", "the path's end": "C123 5.03 13.48 17.64; N124 4.52 13.22 16.38; H126 5.53 12.67 18.16; H127 2.95 14.17 18.67; H128 5.31 14.51 17.86; N132 1.99 14.51 18.65; H133 1.55 14.19 19.51; H134 2.03 15.52 18.71"}, "notes_on_the_results": {"doubts": ["The radical takes a hydrogen bond from a surface OH neither at the path's start nor at its top saddle. "]}, "run_times": ["search for the lowest product with the learned potential PET-MAD and D3(BJ), 2 runs (134 to 141 atoms): 705 to 885 s each on 16 vCPUs (AMD EPYC).", "first guesses at the step's saddles with the learned potential PET-MAD and D3(BJ) (141 atoms): 659 s on 16 vCPUs (AMD EPYC).", "relaxations with a learned potential, and not DFT (131 atoms): 60 s on one shared H100.", "checks of the proposed structures with the learned potential PET-MAD and D3(BJ) (141 atoms): 99 s on 8 vCPUs (AMD EPYC).", "single points of a molecule or a capped cluster in HSE06-D3(BJ), ωB97M-V, r²SCAN+rVV10, in a triple-zeta basis, in PySCF, 7 runs (3 to 10 atoms): 11 to 122 s each on 8 vCPUs (AMD EPYC, Intel Xeon).", "CCSD(T) of a molecule or a capped cluster in a triple-zeta basis, with MP2 in a quadruple-zeta one, in PySCF, 7 runs (3 to 10 atoms): 8 to 95 s each on 8 vCPUs (AMD EPYC, Intel Xeon)."]}